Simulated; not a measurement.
{"formula": "CoNiPt2", "space_group": "Pmmm", "property": "Bader charges", "method": {"name": "r²SCAN, with Bader's analysis of the density", "program": "our DFT code", "known_error": "In our tests on over 100 crystals, our DFT code's and VASP's mean charges of an element differed by 0.01 e in the median, and by about 0.3 e at most, in perchlorates, where our DFT code's match a calculation with all the electrons."}, "notes": ["A Bader charge is not an oxidation state: in a salt it's usually smaller, and in an alloy it also counts how the atoms share the space.", "Our own script averages the atoms' charges, and gives any maximum of the density on a bond between two like atoms of a non-metal or metalloid to those atoms.", "Electrons between the atoms, as in an electride, count as an atom's unless the density has a maximum there.", "The values leave out spin–orbit coupling.", "The remaining notes are on the crystal's structure and ground state.", "r²SCAN puts the magnetic metals Cr, Fe and Co too low in energy beside many of their compounds, so one that has been made can seem unstable, most of all where that element is among its competing phases.", "r²SCAN can give a metal moments that are too large, or that the real one lacks, and can choose the wrong order."], "values": {"mean_charges_e": {"Co": 0.62, "Ni": 0.39, "Pt": -0.5}, "mean_basin_volumes_Å3": {"Co": 9.9, "Ni": 10.1, "Pt": 16.5}}, "structure": {"cell": {"a": 2.686, "b": 3.662, "c": 5.389}, "sites": [["Co", "1a", 0, 0, 0], ["Ni", "1c", 0, 0, 0.5], ["Pt", "2t", 0.5, 0.5, 0.2505]], "relaxed_in": "r²SCAN", "starting_structure": "a calculated one from the Alexandria database"}, "ground_state": {"method": "r²SCAN", "program": "our DFT code", "energy_above_hull_meV_per_atom": 4, "magnetic_order": "ferromagnetic"}, "run_times": {"this_property": ["Our DFT code, r²SCAN single point with Bader charges (4 atoms, 3,888 k-points, spin-polarised): 4.5 min on 16 vCPUs (Intel Xeon)."]}}